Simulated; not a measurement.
{"formula": "CsGdS2", "space_group": "R-3m", "property": "surface energy and band edges", "of": {"face": "(0 0 0 1)", "termination": "half a plane of Cs, with S at 2.54 Å beneath it as cut"}, "method": {"name": "r²SCAN+rVV10 on a slab, with HSE06 for the band edges that are marked so", "program": "dft", "known_error": "Magnets with a gap are untested, and on ten faces of other crystals ionisation energies were on average 0.8 eV too low in r²SCAN and 0.4 eV off in HSE06, and up to 1.7 and 1.1 too low."}, "notes": ["The slab was started in the crystal's magnetic order, and no other was tried at the face.", "The moments are sizes, for each element's outermost atoms, however deep those lie. Each is within a sphere whose radius is about 0.4 of its atom's shortest bond, so a change in that bond at the face changes the value by that alone.", "The cut leaves half of one plane on each side, and a face that ends in a whole plane can have very different values.", "The cut breaks 20.6 Cs–S (3.47 Å) bonds per nm², for the two new faces together.", "The slab's atoms weren't shaken in DFT, so any distortion that orders the orbitals at the face may have been missed. In our tests with a U on six faces whose ions have a choice of orbitals, shaking lowered two surface energies, by 12 and 23%.", "The slab is bare and stoichiometric. A learned potential (PET-OMat, with Tb for Gd) chose its cut and starting positions, from which r²SCAN+rVV10 relaxed it, with its middle held. A reconstruction may have been missed.", "The remaining notes are on the crystal's structure and ground state.", "The gap in r²SCAN+rVV10 is typically 20 to 30% too narrow, by our tests.", "r²SCAN+rVV10 can choose the wrong magnetic order, or give one to a crystal that really has none."], "structure": {"cell": {"a": 4.106, "c": 24.085}, "sites": [["Cs", "3a", 0, 0, 0], ["Gd", "3b", 0, 0, 0.5], ["S", "6c", 0, 0, 0.2281]], "relaxed_in": "r²SCAN+rVV10", "starting_structure": "a measured one from the Crystallography Open Database", "slab": {"atoms": 48, "thickness_A": 24.1, "surface_cell": {"a": 7.11, "b": 8.21, "gamma": 90.0}}}, "values": {"surface_energy_J_per_m2": 0.53, "ionisation_energy_eV": 1.98, "electron_affinity_eV": -0.48, "ionisation_energy_hse06_eV": 2.31, "electron_affinity_hse06_eV": -0.73, "tensile_surface_stress_averaged_over_directions_N_per_m": 0.2, "outer_atoms_move_out_from_slab_middle_A": {"Cs": -0.32}, "moment_within_spheres_of_topmost_atoms_μB": {"Gd": 6.96}, "their_moment_within_spheres_in_the_crystal_μB": {"Gd": 6.97}}, "ground_state": {"method": "r²SCAN+rVV10", "program": "dft", "energy_above_hull_meV_per_atom": 0, "magnetic_order": "antiferromagnetic"}, "notes_on_the_results": {"notes": ["The slab's lowest empty level lies 0.8 eV below the crystal's conduction band. It isn't counted as a state of the face, since it is bound by under 0.7 eV, if at all, and so probably spreads into the vacuum."]}, "run_times": {"this_property": ["The learned potential PET-OMat, first guess at the structure, which DFT may not use (8 atoms): 9 s on 4 vCPUs (AMD EPYC).", "The learned potential PET-OMat, screening and relaxations of candidate slabs, 3 runs (at most 96 atoms): from 27 s (1 face) to 3.8 min (13 faces) on 16 vCPUs, summing to 5.0 min.", "r²SCAN+rVV10 relaxation in a fixed cell, 6 runs (spin-polarised, cell with vacuum): from 23 s (32 atoms, 4 k-points, 5 steps) to 73 s (32 atoms, 4 k-points, 9 steps) on 16 vCPUs (AMD EPYC), summing to 4.4 min.", "r²SCAN+rVV10 single point, 11 runs (spin-polarised): from 11 s (16 atoms, 3×3×3 k-mesh) to 73 s (48 atoms, 9 k-points, cell with vacuum) on 16 vCPUs, summing to 5.6 min.", "r²SCAN+rVV10 single point (8 atoms, 48 k-points, spin-polarised): 23 s on 4 vCPUs (Intel Xeon).", "r²SCAN+rVV10 single point with band energies, 3 runs (48 atoms, spin-polarised, cell with vacuum): from 91 s (6 k-points, bands at 17 k-points) to 2.0 min (9 k-points, bands at 20 k-points) on 16 vCPUs (AMD EPYC), summing to 5.5 min.", "r²SCAN+rVV10 single point with band energies (8 atoms, 36 k-points, bands at 1 k-point, spin-polarised): 10 s on 4 vCPUs (AMD EPYC).", "HSE06 single point with band energies (8 atoms, 36 k-points, bands at 1 k-point, spin-polarised): 25 s on 16 vCPUs (AMD EPYC).", "HSE06 single point, 3 runs (32 atoms, 4 k-points, spin-polarised, cell with vacuum): 1.7 to 2.7 min each on 16 vCPUs, summing to 6.8 min.", "Together these used 7.4 vCPU-hours.", "These runs were for 3 cuts of its faces together."]}}